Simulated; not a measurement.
{"formula": "Cr5MnIr6", "space_group": "Immm", "property": "Mössbauer parameters", "of": {"nucleus": "193Ir"}, "method": {"name": "r²SCAN", "program": "dft", "known_error": "These runs use the DFT code's usual PAW data, as the ground state did."}, "notes": ["The hyperfine field rests on the calculated magnetic order, leaves out its orbital and dipolar parts, which can be as large, and isn't given as a value. It has hardly been tested at this nucleus, and may be several times off.", "Spin–orbit coupling is left out, which can move the gradients at and beside Ir. In our tests it moved some heavy elements' by next to nothing, and Bi's in Bi₂Se₃ by over half.", "The gradients are those of the magnetic state, whose order, uneven filling of the orbitals or slight distortion can give a site a gradient or an asymmetry that the structure's symmetry forbids.", "The remaining notes are on the crystal's structure and ground state.", "r²SCAN can give a metal moments that are too large, or that the real one lacks, and can choose the wrong order.", "r²SCAN's large moments on Cr made several metals' volumes over 5% too large in our tests."], "values": {"sites": {"Ir1": {"isomer_shift_mm_per_s": 1.07, "quadrupole_splitting_mm_per_s": 1.35, "Vzz_1e21_V_per_m2": 8.72, "asymmetry": 0.01, "Vzz_axis": "along b", "contact_hyperfine_field_T": null}, "Ir2": {"isomer_shift_mm_per_s": 1.12, "quadrupole_splitting_mm_per_s": 1.23, "Vzz_1e21_V_per_m2": 7.93, "asymmetry": 0.14, "Vzz_axis": "at 41° to its shortest bond (to Cr)", "contact_hyperfine_field_T": null}}, "mean_isomer_shift_mm_per_s": 1.11}, "structure": {"cell": {"a": 3.834, "b": 7.388, "c": 11.527}, "sites": [["Cr", "2a", 0, 0, 0], ["Cr", "4i", 0, 0, 0.3305], ["Cr", "4j", 0.5, 0, 0.1655], ["Mn", "2d", 0.5, 0, 0.5], ["Ir", "4h", 0, 0.2494, 0.5], ["Ir", "8l", 0, 0.2502, 0.1664]], "relaxed_in": "r²SCAN", "starting_structure": "a calculated one from the Alexandria database"}, "ground_state": {"method": "r²SCAN", "program": "dft", "energy_above_hull_meV_per_atom": null, "magnetic_order": "antiferromagnetic"}, "notes_on_the_results": {"notes": ["The parameters are for atoms at rest. Velocities are for the γ ray of 73 keV. The splitting has the sign of eQVzz, for the ground level's tabulated quadrupole moment Q of +751 mb (Stone, IAEA, INDC(NDS)-0833, 2021). A site's number counts its element's sites in the structure's order.", "At Ir1 the calculation gives a contact hyperfine field of size 4.7 T.", "At Ir2 the calculation gives a contact hyperfine field of size 1.9 T.", "By Löwdin's projections in the DFT code, Ir1's d orbitals hold 7.98 electrons, and dxy + dx²−y² − (dxz + dyz)/2 − dz² is −0.09, with z along the axis of Vzz; Ir2's d orbitals hold 7.96 electrons, and dxy + dx²−y² − (dxz + dyz)/2 − dz² is −0.08, with z along the axis of Vzz. These counts move charge from anions to cations, so they compare only between sites with like neighbours, and to about 0.03 electron. A positive imbalance makes Vzz more positive, but uneven p orbitals, which aren't counted, often outweigh it.", "The isomer shift is against Ir metal, from the density at the nucleus by a straight line that is fitted to the measured shifts of 7 sites. So few sites make the known error itself unsure, and five of them are complex ions, which we calculated in salts of our own choice.", "The remaining notes are on the crystal's structure and ground state.", "We don't give the energy above the hull, which is in doubt."]}, "run_times": {"this_property": ["r²SCAN single point with electric field gradients (24 atoms, 576 k-points, spin-polarised): 3.9 min on 16 vCPUs (Intel Xeon).", "r²SCAN single point with electric field gradients on a coarser k-mesh as a check (24 atoms, 270 k-points, spin-polarised): 2.8 min on 16 vCPUs (Intel Xeon).", "r²SCAN single point (24 atoms, 270 k-points, spin-polarised): 2.2 min on 16 vCPUs (Intel Xeon).", "Together these used 2.4 vCPU-hours."]}}